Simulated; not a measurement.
{"formula": "Na3AlSb2", "space_group": "Ibam", "property": "electric field gradients and quadrupole couplings", "method": {"name": "r²SCAN+rVV10", "program": "dft", "known_error": "In our tests on 74 crystals, 83 quadrupole couplings of various elements lay typically 10% from the measured ones, and within 25% four times in five, though small ones can be far off."}, "notes": ["The gradients are for atoms at rest. Vzz is the tensor's principal value of largest size. A coupling is the size of eQVzz/h, for the isotope's tabulated quadrupole moment Q (Stone, IAEA, INDC(NDS)-0833, 2021). A site's number counts its element's sites in the structure's order.", "Spin–orbit coupling is left out, which can move the gradients at and beside Sb. In our tests it moved some heavy elements' by next to nothing, and Bi's in Bi₂Se₃ by over half.", "The remaining notes are on the crystal's structure and ground state.", "Without spin–orbit coupling, a narrow gap in r²SCAN+rVV10 of a compound of Sb, Te, Hg or Tl can be too wide as well as too narrow.", "With spin–orbit coupling a gap in r²SCAN+rVV10 is usually too narrow, so it needn't be nearer the real one than the gap without."], "caution": "Some of these results are doubtful; see the notes after them.", "values": {"sites": {"Na1": {"Vzz_1e21_V_per_m2": -0.36, "asymmetry": 0.77, "isotope": "23Na", "quadrupole_coupling_size_MHz": 0.897, "highest_NQR_line_MHz": 0.491}, "Na2": {"Vzz_1e21_V_per_m2": -0.65, "asymmetry": 0.32, "isotope": "23Na", "quadrupole_coupling_size_MHz": 1.62, "highest_NQR_line_MHz": 0.825}, "Al": {"Vzz_1e21_V_per_m2": -0.49, "asymmetry": 0.99, "isotope": "27Al", "quadrupole_coupling_size_MHz": 1.72, "highest_NQR_line_MHz": 0.457}, "Sb": {"Vzz_1e21_V_per_m2": -15.0, "asymmetry": 0.05, "Vzz_axis": "at 87° to its shortest bond (to Al)", "isotope": "121Sb", "quadrupole_coupling_size_MHz": 197, "highest_NQR_line_MHz": 59.1}}}, "structure": {"cell": {"a": 6.63, "b": 14.864, "c": 6.708}, "sites": [["Na", "4a", 0, 0, 0.25], ["Na", "8j", 0.2433, 0.1772, 0], ["Al", "4b", 0.5, 0, 0.25], ["Sb", "8j", 0.2074, 0.3878, 0]], "relaxed_in": "r²SCAN+rVV10", "starting_structure": "a calculated one from the Alexandria database"}, "ground_state": {"method": "r²SCAN+rVV10", "program": "dft", "energy_above_hull_meV_per_atom": 0, "magnetic_order": "none"}, "notes_on_the_results": {"notes": ["Among the atoms of Sb, Vzz lies along 2 different directions.", "By Löwdin's projections, Sb's p orbital along the axis of Vzz holds 1.61 electrons, and the two across it 1.32 each on average. These counts move charge from anions to cations, so they compare only between sites with like neighbours, and to about 0.03 electron. In our tests such counts followed large changes of a gradient, but not always those of about 10%.", "Where the asymmetry is near 1, Vzz's sign and axis say little."]}, "run_times": {"this_property": ["r²SCAN+rVV10 single point with electric field gradients (12 atoms, 128 k-points): 44 s on 4 vCPUs (Intel Xeon).", "r²SCAN+rVV10 single point (12 atoms, 128 k-points): 47 s on 4 vCPUs (Intel Xeon).", "Together these used 6.1 vCPU-minutes."]}}